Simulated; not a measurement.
{"formula": "PtBeSi", "space_group": "Pnma", "property": "band gap", "method": {"name": "HSE06, without phonons or spin–orbit coupling, but for the values that name the coupling", "program": "dft", "known_error": "In our tests HSE06 closed several narrow gaps, of up to 0.3 eV, and an optical one of 0.75 eV. A zero can also be false where the real crystal has a lower symmetry."}, "values": {"band_gap_eV": 0.0, "band_gap_with_spin_orbit_eV": 0.0}, "structure": {"cell": {"a": 8.155, "b": 3.873, "c": 5.019}, "sites": [["Pt", "4c", 0.0874, 0.25, 0.1784], ["Be", "4c", 0.3173, 0.25, 0.4421], ["Si", "4c", 0.3713, 0.25, 0.9703]], "relaxed_in": "r²SCAN", "starting_structure": "a calculated one from the Alexandria database"}, "ground_state": {"method": "r²SCAN", "program": "dft", "energy_above_hull_meV_per_atom": 21, "band_gap_eV": 0.0, "band_gap_with_spin_orbit_eV": 0.0, "magnetic_order": "none"}, "notes_on_the_results": {"notes": ["When HSE06 is made self-consistent with spin–orbit coupling, there is still no gap."]}, "run_times": {"this_property": ["HSE06 single point with band energies (12 atoms, 108 k-points, bands at 6 k-points): 29 s on 16 vCPUs (Intel Xeon).", "r²SCAN+SOC single point with band energies (12 atoms, 180 k-points, with a search for the band edges over many further k-points): 10 s on 16 vCPUs (Intel Xeon).", "HSE06+SOC single point with band energies (12 atoms, 108 k-points, bands at 3 k-points): 94 s on 16 vCPUs (AMD EPYC).", "Together these used 35 vCPU-minutes."]}}